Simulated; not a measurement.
{"formula": "BaSrBiInO6", "space_group": "P4_2/nnm", "property": "band gap under pressure", "method": {"name": "r²SCAN, from cells of slightly less and more volume with the shape and atoms relaxed, at 0 K", "program": "dft", "known_error": "In our tests of r²SCAN on nine mostly stiff crystals without moments, the gap's dE/d ln V was on average 1.0 eV from the measured one and its dE/dP 7 meV per GPa, though a soft crystal's error per GPa can be many times that."}, "notes": ["The slopes leave out spin–orbit coupling, which can change them.", "The remaining notes are on the crystal's structure and ground state.", "The gap of an oxide of Zn, Cd, In or tetravalent Sn in r²SCAN is often half the real one."], "caution": "Some of these results are doubtful; see the notes after them.", "structure": {"origin_choice": 2, "cell": {"a": 8.419, "c": 8.307}, "sites": [["Ba", "4c", 0.25, 0.25, 0.25], ["Sr", "2a", 0.25, 0.75, 0.25], ["Sr", "2b", 0.75, 0.25, 0.25], ["Bi", "4e", 0, 0, 0.5], ["In", "4f", 0, 0, 0], ["O", "8m", 0.0377, 0.9623, 0.253], ["O", "16n", 0.0028, 0.7466, 0.9616]], "relaxed_in": "r²SCAN", "starting_structure": "a calculated one from the Materials Project"}, "values": {"gap_slope_with_pressure_meV_per_GPa": 49.5, "gap_slope_with_log_volume_eV": -6.55, "least_direct_gap_slope_with_log_volume_eV": -6.55, "hydrostatic_bulk_modulus_GPa": 132}, "ground_state": {"method": "r²SCAN", "program": "dft", "energy_above_hull_meV_per_atom": 13, "band_gap_eV": 0.96, "band_gap_with_spin_orbit_eV": 0.98, "magnetic_order": "none"}, "notes_on_the_results": {"notes": ["With 2% less and more volume (steps of 0.02 in ln V), and the shape and atoms relaxed, the pressure changes by +2.77 and −2.52 GPa, which is a bulk modulus of 132 GPa. Each 1% of volume changes a by 0.32% and c by 0.37%.", "The r²SCAN gap changes by +137 meV when squeezed and by −126 meV when stretched, so dE/d ln V is −6.55 eV and dE/dP is 49.5 meV per GPa.", "The gap stays direct, so the least direct gap has nearly the same slope.", "Its elastic constants didn't settle whether the structure is mechanically stable, and these results are for it with its symmetry kept.", "The remaining notes are on the crystal's structure and ground state.", "The crystal's relaxation began in space group Pnnn with 40 atoms in the primitive cell, and ended within 0.03 Å of the higher symmetry of space group P4_2/nnm.", "Learned potentials relaxed some other structures of this formula and put them higher, and DFT didn't calculate them, so one may still be lower."]}, "run_times": {"this_property": ["r²SCAN relaxation in a fixed cell, 6 runs (40 atoms, 96 k-points): from 18 s (1 step) to 1.9 min (4 steps) on 16 vCPUs, summing to 5.2 min.", "r²SCAN single point with band energies, 3 runs (40 atoms): from 21 s (3×3×3 k-mesh, bands at 39 k-points) to 36 s (36 k-points, bands at 25 k-points) on 16 vCPUs, summing to 78 s.", "Together these used 1.7 vCPU-hours."]}}